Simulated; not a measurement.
{"formula": "MgNi2", "space_group": "P6_3/mmc", "property": "relaxed structure and formation energy", "method": {"name": "r²SCAN", "program": "dft", "known_error": "On magnetic metals in our tests, it missed measured formation enthalpies by 0.08 eV per atom and volumes by 2% on average. Its competing phases and elements may have used any of our builds. Put on one zero, their energies agreed within 0.13 meV per atom in nine of ten, but about one magnetic run in fifty ended in another state."}, "notes": ["A learned potential took the relaxation's first steps, and DFT finished it. No distortion of lower symmetry was looked for, except any that an order of spins or orbitals brings, so the crystal may be unstable against one.", "The hull is built from a list of measured and predicted phases of these elements, in the same method. Most of those were relaxed by a learned potential and then loosely by DFT, which in a few left the potential's cell as it was.", "In our tests the cohesive energies of 22 transition metals missed by 0.4 eV per atom on average, and a compound carries its elements' errors in proportion.", "The states at the Fermi level are averaged over about 0.1 eV.", "A label such as Ni1 counts that element's sites, in the structure's order.", "A crystal with this formula and space group has been made, but this one began from another, predicted structure, and needn't have the same arrangement of atoms.", "The formation energy is relative to hcp Mg and ferromagnetic fcc Ni."], "caution": "Some of these results are doubtful; see the notes after them.", "structure": {"cell": {"a": 4.778, "c": 7.788}, "sites": [["Mg", "4f", "1/3", "2/3", 0.0638], ["Ni", "2a", 0, 0, 0], ["Ni", "6h", 0.8306, 0.6612, 0.25]], "relaxed_in": "r²SCAN", "before_relaxation": {"source": "a calculated one from the Alexandria database", "space_group": "P6_3/mmc", "cell": {"a": 4.825, "c": 7.854}, "sites": [["Mg", "4f", "1/3", "2/3", 0.0631], ["Ni", "2a", 0, 0, 0], ["Ni", "6h", 0.8309, 0.6618, 0.25]]}}, "values": {"formation_energy_eV_per_atom": -0.163, "energy_above_hull_meV_per_atom": 0, "cohesive_energy_eV_per_atom": 3.84, "band_gap_eV": 0.0, "states_at_fermi_level_per_eV_per_atom": 1.05, "unenhanced_sommerfeld_coefficient_mJ_per_K2_per_mol_of_atoms": 2.47, "density_g_per_cm3": 6.11, "volume_Å3_per_atom": 12.83, "magnetic_order": "ferromagnetic", "kind_of_order_is_decided_in_this_method": false, "net_moment_μB_per_formula_unit": 0.72, "dimensions_of_bonding": 3, "is_polar": false, "nearest_neighbours_Å": {"Ni–Ni": 2.35, "Mg–Ni": 2.79}, "neighbours": {"Mg": "12 Ni (6 at 2.79 and 6 at 2.80 Å) and 4 Mg (1 at 2.90 and 3 at 2.93 Å)", "Ni1": "6 Ni at 2.40 Å and 6 Mg at 2.80 Å [icosahedron]", "Ni2": "6 Ni (2 at 2.35, 2 at 2.40 and 2 at 2.43 Å) and 6 Mg (4 at 2.79 and 2 at 2.80 Å) [icosahedron]"}, "lowest_mixture_of_other_formulas": [{"formula": "MgNi3", "space_group": "R-3m", "share_of_atoms": 0.667, "formation_energy_eV_per_atom": -0.082, "structure_is_by_analogy": true}, {"formula": "MgNi", "space_group": "Fd-3m", "share_of_atoms": 0.333, "formation_energy_eV_per_atom": -0.138, "structure_is_by_analogy": true}], "energy_above_that_mixture_meV_per_atom": -62}, "measured": ["Measured on MgNi2 (MgNi2 type (C36), P63/mmc): formation enthalpy -55.3 kJ/mol (298 K)."], "notes_on_the_results": {"notes": ["Another structure of this formula, one from the Materials Project in space group Fd-3m, lies 1 meV per atom above the crystal, which counts as a tie, and has nearly the same volume.", "The relaxed crystal is itself among the listed phases.", "The magnetic order is undecided, since the lowest states are too close to rank with confidence. DFT often gives a metal weak moments that the real one lacks, so this one's may not be real."]}, "run_times": {"relaxation_and_ground_state": ["The learned potential PET-OMat, first guess at the structure, which DFT may not use (12 atoms): 9 s on 4 vCPUs (AMD EPYC).", "r²SCAN single point, 7 runs (12 atoms): from 13 s (75 k-points, spin-polarised) to 62 s (320 k-points, spin-polarised, light settings) on 4 vCPUs (Intel Xeon), summing to 4.3 min.", "r²SCAN single point, 18 runs (spin-polarised): from 9 s (12 atoms, 320 k-points, light settings) to 80 s (24 atoms, 378 k-points) on 16 vCPUs, summing to 7.9 min.", "r²SCAN relaxation, 6 runs: from 5 s (12 atoms, 320 k-points, 5 steps) to 86 s (24 atoms, 378 k-points, spin-polarised, 4 steps) on 16 vCPUs, summing to 2.8 min.", "r²SCAN single point (12 atoms, 320 k-points, spin-polarised, light settings): 11 min on 4 vCPUs (Intel Xeon).", "r²SCAN single point, 5 runs (12 atoms, 320 k-points, spin-polarised, light settings): 73 s to 4.9 min each on 16 vCPUs, summing to 16 min.", "r²SCAN single point with band energies (12 atoms, 756 k-points, bands at 138 k-points, spin-polarised): 78 s on 16 vCPUs (Intel Xeon).", "Together these used 8.4 vCPU-hours."]}}